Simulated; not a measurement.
{"material": "amorphous SiO₂/largely crystalline HfO₂ with an oxide layer of 50% Nd and 50% W", "family": "dipole layers between amorphous silica and largely crystalline hafnia", "design": {"dopant": "W", "codopant": "Nd", "share": 50}, "added_cations_1e14_per_cm2": {"Nd": 3.63, "W": 3.63}, "method": "Learned potentials made this structure. NEP89 quenched the two films, and PET-MAD relaxed them, and then, with every mass set to 25 u, melted the middle of the stack at 5000 K, held it at 3200 K for 4.5 ps, cooled it to 1400 K in 9 ps and then to 100 K, and relaxed it. r²SCAN in our DFT code at 500 eV (PAW, Γ point, dipole correction) then relaxed it for up to 12 steps, towards 0.12 eV/Å. Atoms tagged 0 stayed where the potentials put them, and those tagged 2 moved as one body. The undoped stacks' and crystalline oxides' values were calculated beforehand in our DFT code, with the same PAW files. A threshold shift is the vacuum step of a blank, which is the same stack with a layer of HfO₂, less this stack's. The learned potential is poor for open 4f shells, so it melted La in place of Nd, and only the DFT relaxation tells the two apart. There Nd is trivalent, with its 4f electrons held in the core, so their levels are left out of the gap.", "check_against_measurements": "This method missed its check: for six elements, differences between mean shifts were 0.32 V off, where 0.25 was allowed and predicting no change gives 0.44. That supports a large change's direction, and not its size. The other quantities are unchecked. No measured shift was compared for Nd. No measured shift was compared for W.", "limits": "There is no silicon channel, gate metal or fixed charge, and the layer was put at the interface by hand. The potentials have no explicit long-range electrostatics. PET-MAD's energies favour large dipoles more than r²SCAN's do, so it probably exaggerates differences between layers. The slab's free faces can set its gap. The melt's height is fixed by an assumed volume for each oxide, which the added thickness mostly repeats.", "note": "This is one small glass. Its step scatters from glass to glass by 0.6 to 1.2 V, depending on the layer, so only the mean of many is a prediction. A state's shares are as our DFT code divides it among the atoms, and another division would give other shares.", "caution": "Some of these results are doubtful; see the notes after them.", "zero_of_the_shifts": "The blank only adds HfO₂ to HfO₂, which should shift nothing, yet its vacuum step lies 0.26 ± 0.05 V from that of the stack with no layer, for an unknown cause. So the zero of these shifts is unsure by about that much, and those from the blank were mostly more negative than the measured ones.", "threshold_shift_of_all_cells_V": {"mean": -0.322, "standard_error": 0.081, "cells": 128, "mean_from_the_stack_with_no_layer": -0.058}, "r2SCAN": {"vacuum_step_hafnia_less_silica_eV": -0.75, "slab_gap_eV": 3.185, "highest_filled_state_shares": {"O": 0.96, "Si": 0.0, "Hf": 0.04, "Nd": 0.0, "W": 0.0}, "lowest_empty_state_shares": {"O": 0.38, "Si": 0.0, "Hf": 0.02, "Nd": 0.02, "W": 0.57}, "threshold_shift_V": 0.296, "largest_force_left_eV_per_angstrom": 0.071, "dopants": {"Nd": {"effective_coordination_number": 5.96, "oxygen_bond_angstrom": 2.411, "share_of_its_oxygens_on_Si": 0.14, "share_of_its_oxygens_on_Hf": 0.62}, "W": {"effective_coordination_number": 4.59, "oxygen_bond_angstrom": 1.845, "share_of_its_oxygens_on_Si": 0.05, "share_of_its_oxygens_on_Hf": 0.58}}, "Si_O_Si_bridges": 43, "oxygens_on_one_Si": 10, "O_O_bonds": 0}, "structure_from_the_learned_potentials": {"cell_angstrom": [10.5, 10.5, 30.0], "elements": "O O Si Si Si O O O Si O O Si O O Si O Si O Si Si O O O O O Si O Si O O O O Si O Si Si O O Si O O O O Si O O O O O O Si O O Si O O O O O O Si O Si O Si Si O O O Si Si O O O O O O O Hf O O Hf O Hf O Hf Hf O Hf O Hf Hf O O Hf O O O Hf O O O O O O Hf O O Hf O O Hf O O Hf O Hf O Hf O Hf Hf Hf O Hf O Hf O O O Hf O O O O O O O O O Hf O O Hf O O Nd W O O Nd O O W O O W O O O O O Nd W O O O O O Nd", "tags": "11100011100110011011101000011110000000100010011110101111001111101011100022111121112122111221121122212221122111211111211112212211121212112211111211111111111111111111111111", "positions_angstrom": [[4.87, 9.555, 10.782], [9.672, 10.164, 10.867], [0.661, 6.351, 10.79], [5.177, 0.056, 6.747], [10.236, 8.836, 7.133], [8.065, 0.122, 8.446], [2.684, 3.062, 12.368], [1.724, 10.352, 10.321], [6.285, 2.597, 11.253], [1.141, 4.42, 7.527], [4.697, 5.555, 5.566], [1.347, 3.441, 11.534], [7.817, 2.975, 11.597], [2.021, 5.082, 5.162], [1.091, 3.98, 5.96], [0.803, 7.916, 11.258], [8.293, 0.032, 14.088], [6.965, 6.523, 6.71], [8.855, 9.748, 9.528], [4.777, 4.718, 9.335], [1.12, 6.39, 9.239], [5.476, 10.496, 8.31], [8.074, 6.661, 9.185], [4.266, 1.364, 6.348], [8.49, 2.088, 6.717], [3.159, 6.142, 5.692], [2.283, 10.496, 5.376], [5.072, 0.333, 9.834], [1.488, 5.083, 11.398], [1.433, 2.51, 10.168], [4.854, 6.115, 10.19], [9.384, 10.019, 6.337], [2.674, 8.983, 5.89], [4.204, 9.258, 6.468], [2.622, 1.268, 6.36], [8.585, 3.684, 6.374], [8.774, 4.814, 7.554], [2.877, 6.382, 7.279], [2.225, 1.205, 9.558], [6.706, 0.15, 6.141], [2.934, 7.616, 5.008], [1.292, 8.655, 6.722], [9.13, 9.136, 14.175], [8.154, 0.487, 6.868], [1.854, 2.555, 5.782], [7.542, 9.009, 10.066], [3.183, 4.538, 9.104], [5.331, 2.559, 12.57], [5.518, 3.581, 10.21], [9.471, 7.399, 6.94], [4.088, 3.506, 13.034], [7.084, 4.106, 5.783], [8.11, 7.636, 11.985], [8.931, 2.704, 12.783], [6.319, 1.113, 10.587], [5.441, 7.474, 12.481], [10.009, 3.853, 5.527], [5.543, 4.683, 7.93], [5.946, 2.023, 15.941], [9.638, 5.844, 11.061], [8.169, 6.483, 10.81], [6.977, 5.549, 11.467], [0.647, 9.576, 11.247], [2.164, 1.002, 7.92], [5.418, 6.039, 11.713], [2.068, 5.464, 8.343], [10.426, 3.13, 12.254], [3.806, 1.344, 9.872], [3.903, 3.409, 14.612], [8.352, 6.4, 7.572], [6.032, 5.204, 6.456], [10.206, 9.215, 8.714], [9.432, 3.301, 23.347], [1.926, 10.162, 22.728], [7.703, 9.324, 21.344], [2.433, 5.148, 21.204], [4.274, 7.921, 17.481], [9.219, 6.539, 16.853], [3.368, 8.562, 23.177], [1.775, 7.73, 16.756], [6.789, 2.001, 23.018], [7.978, 2.734, 16.073], [10.01, 8.645, 24.992], [5.95, 3.571, 22.13], [1.956, 1.567, 24.653], [3.137, 1.525, 22.99], [7.643, 10.184, 19.383], [4.95, 5.53, 22.016], [6.544, 9.075, 11.754], [4.186, 3.344, 23.143], [8.743, 1.382, 23.142], [0.564, 10.413, 20.888], [4.264, 10.358, 15.769], [6.867, 4.718, 23.888], [6.017, 0.093, 22.135], [9.664, 3.834, 16.587], [9.823, 6.995, 23.106], [7.269, 7.708, 24.918], [5.994, 6.582, 23.966], [5.331, 6.773, 19.643], [9.937, 10.137, 22.852], [1.561, 3.517, 22.854], [2.037, 8.613, 24.807], [4.659, 1.504, 21.425], [2.653, 6.765, 19.146], [0.683, 6.888, 24.567], [1.78, 6.777, 22.868], [7.642, 8.111, 19.114], [6.491, 7.738, 20.91], [2.106, 1.581, 21.002], [1.949, 4.992, 24.876], [3.794, 2.047, 19.672], [10.346, 5.118, 21.481], [6.739, 7.374, 15.403], [4.798, 3.896, 16.273], [5.426, 9.46, 20.307], [8.776, 5.205, 23.108], [6.51, 10.264, 17.595], [1.02, 3.476, 20.825], [4.553, 5.035, 12.634], [0.99, 6.744, 20.928], [3.08, 5.138, 23.168], [0.568, 3.35, 24.548], [7.752, 4.114, 21.346], [8.439, 8.505, 23.513], [9.952, 1.385, 24.835], [3.649, 8.759, 19.328], [8.282, 0.847, 15.482], [7.245, 1.273, 20.562], [7.436, 10.298, 23.511], [4.044, 5.253, 19.979], [9.973, 5.176, 24.888], [6.675, 4.468, 16.202], [5.453, 8.353, 22.73], [7.492, 6.824, 22.439], [9.599, 10.431, 19.289], [3.998, 6.728, 24.228], [4.364, 10.486, 23.415], [1.437, 5.147, 17.238], [0.099, 8.472, 20.814], [8.449, 2.909, 19.837], [3.092, 8.146, 21.225], [1.821, 9.706, 19.337], [0.744, 10.235, 24.441], [8.204, 4.872, 18.678], [2.567, 3.568, 19.448], [10.488, 8.608, 18.024], [5.115, 0.733, 16.999], [4.077, 0.268, 18.57], [8.494, 3.499, 14.13], [8.485, 6.661, 14.207], [4.294, 2.42, 17.628], [4.315, 5.11, 17.91], [2.776, 6.342, 17.182], [6.826, 10.039, 13.477], [3.777, 5.938, 15.671], [9.817, 5.118, 17.862], [0.796, 9.973, 12.814], [0.231, 7.18, 14.396], [0.53, 9.764, 15.895], [10.296, 3.582, 19.202], [7.88, 2.199, 18.074], [4.638, 8.136, 14.859], [0.744, 8.902, 14.366], [0.082, 6.37, 19.076], [2.499, 8.614, 14.196], [8.916, 1.101, 13.03], [5.166, 3.575, 20.138], [9.91, 1.852, 21.213], [6.61, 6.6, 17.572]]}, "structure_after_r2SCAN": {"cell_angstrom": [10.5, 10.5, 30.0], "elements": "O O Si Si Si O O O Si O O Si O O Si O Si O Si Si O O O O O Si O Si O O O O Si O Si Si O O Si O O O O Si O O O O O O Si O O Si O O O O O O Si O Si O Si Si O O O Si Si O O O O O O O Hf O O Hf O Hf O Hf Hf O Hf O Hf Hf O O Hf O O O Hf O O O O O O Hf O O Hf O O Hf O O Hf O Hf O Hf O Hf Hf Hf O Hf O Hf O O O Hf O O O O O O O O O Hf O O Hf O O Nd W O O Nd O O W O O W O O O O O Nd W O O O O O Nd", "tags": "11100011100110011011101000011110000000100010011110101111001111101011100022111121112122111221121122212221122111211111211112212211121212112211111211111111111111111111111111", "positions_angstrom": [[4.953, 9.529, 10.802], [9.72, 10.125, 10.877], [0.711, 6.339, 10.804], [5.177, 0.056, 6.747], [10.236, 8.836, 7.133], [8.065, 0.122, 8.446], [2.764, 3.079, 12.422], [1.753, 10.318, 10.254], [6.348, 2.593, 11.218], [1.141, 4.42, 7.527], [4.697, 5.555, 5.566], [1.452, 3.428, 11.536], [7.885, 2.981, 11.545], [2.021, 5.082, 5.162], [1.091, 3.98, 5.96], [0.853, 7.904, 11.267], [8.493, -0.006, 14.063], [6.965, 6.523, 6.71], [8.878, 9.754, 9.533], [4.796, 4.722, 9.348], [1.122, 6.384, 9.242], [5.476, 10.496, 8.31], [8.125, 6.652, 9.19], [4.266, 1.364, 6.348], [8.49, 2.088, 6.717], [3.159, 6.142, 5.692], [2.283, 10.496, 5.376], [5.122, 0.306, 9.849], [1.546, 5.077, 11.407], [1.541, 2.508, 10.167], [4.9, 6.112, 10.212], [9.384, 10.019, 6.337], [2.674, 8.983, 5.89], [4.204, 9.258, 6.468], [2.622, 1.268, 6.36], [8.585, 3.684, 6.374], [8.774, 4.814, 7.554], [2.877, 6.382, 7.279], [2.279, 1.185, 9.551], [6.706, 0.15, 6.141], [2.934, 7.616, 5.008], [1.292, 8.655, 6.722], [9.393, 9.133, 14.117], [8.154, 0.487, 6.868], [1.854, 2.555, 5.782], [7.582, 8.987, 10.071], [3.196, 4.564, 9.116], [5.412, 2.534, 12.544], [5.552, 3.565, 10.186], [9.471, 7.399, 6.94], [4.198, 3.492, 13.06], [7.084, 4.106, 5.783], [8.192, 7.624, 11.99], [9.022, 2.658, 12.695], [6.382, 1.099, 10.57], [5.534, 7.47, 12.51], [10.009, 3.853, 5.527], [5.543, 4.683, 7.93], [6.349, 2.072, 15.819], [9.692, 5.828, 11.083], [8.229, 6.47, 10.813], [7.033, 5.543, 11.444], [0.714, 9.564, 11.235], [2.164, 1.002, 7.92], [5.487, 6.038, 11.73], [2.068, 5.464, 8.343], [10.518, 3.065, 12.186], [3.85, 1.303, 9.893], [4.138, 3.4, 14.649], [8.352, 6.4, 7.572], [6.032, 5.204, 6.456], [10.206, 9.215, 8.714], [10.004, 3.323, 23.241], [2.498, 10.184, 22.622], [8.275, 9.32, 21.236], [3.002, 5.171, 21.109], [4.787, 7.929, 17.363], [9.685, 6.561, 16.749], [3.941, 8.584, 23.07], [2.262, 7.772, 16.738], [7.363, 2.03, 22.956], [8.388, 2.756, 16.011], [10.583, 8.668, 24.885], [6.531, 3.589, 22.053], [2.529, 1.589, 24.547], [3.71, 1.547, 22.884], [8.16, 10.224, 19.266], [5.533, 5.564, 21.915], [6.631, 9.069, 11.782], [4.758, 3.366, 23.036], [9.316, 1.405, 23.036], [1.124, 10.426, 20.78], [4.702, 10.379, 15.726], [7.44, 4.74, 23.781], [6.588, 0.115, 22.048], [10.098, 3.84, 16.487], [10.395, 7.018, 22.999], [7.842, 7.73, 24.812], [6.566, 6.604, 23.86], [5.833, 6.866, 19.538], [10.509, 10.159, 22.745], [2.134, 3.54, 22.747], [2.61, 8.635, 24.7], [5.242, 1.536, 21.341], [3.162, 6.764, 19.073], [1.255, 6.91, 24.46], [2.352, 6.799, 22.762], [8.204, 8.154, 18.956], [7.069, 7.767, 20.801], [2.674, 1.588, 20.906], [2.522, 5.015, 24.77], [4.337, 2.083, 19.606], [10.92, 5.129, 21.392], [7.096, 7.389, 15.389], [5.224, 3.929, 16.198], [6.017, 9.5, 20.192], [9.349, 5.227, 23.001], [6.978, 10.309, 17.49], [1.557, 3.483, 20.719], [4.643, 5.015, 12.634], [1.548, 6.744, 20.818], [3.652, 5.16, 23.061], [1.141, 3.372, 24.441], [8.32, 4.134, 21.244], [9.012, 8.527, 23.407], [10.525, 1.407, 24.728], [4.213, 8.77, 19.228], [8.624, 0.85, 15.423], [7.852, 1.27, 20.536], [8.008, 10.32, 23.404], [4.609, 5.288, 19.896], [10.545, 5.198, 24.782], [7.108, 4.496, 16.191], [6.026, 8.375, 22.623], [8.061, 6.847, 22.334], [10.127, 10.437, 19.213], [4.571, 6.751, 24.122], [4.937, 10.508, 23.308], [1.892, 5.152, 17.144], [0.671, 8.479, 20.721], [8.989, 2.919, 19.743], [3.695, 8.181, 21.121], [2.356, 9.678, 19.24], [1.317, 10.257, 24.334], [8.684, 4.895, 18.589], [3.109, 3.594, 19.363], [10.955, 8.584, 18.047], [5.582, 0.777, 16.922], [4.584, 0.301, 18.512], [8.692, 3.45, 14.066], [8.839, 6.823, 14.165], [4.8, 2.465, 17.581], [4.823, 5.169, 17.815], [3.227, 6.354, 17.116], [6.995, 9.926, 13.568], [4.189, 5.976, 15.58], [10.29, 5.138, 17.749], [1.0, 10.006, 12.773], [0.605, 7.219, 14.281], [0.774, 9.696, 15.906], [10.812, 3.618, 19.093], [8.346, 2.162, 18.027], [5.01, 8.187, 14.91], [1.083, 8.938, 14.333], [0.56, 6.386, 18.992], [2.839, 8.75, 14.21], [8.94, 1.054, 12.909], [5.723, 3.61, 20.05], [10.499, 1.888, 21.103], [7.094, 6.59, 17.5]]}, "notes_on_the_results": {"known_limit": "Where our DFT code holds a lanthanide's 4f shell in the core, it uses pslibrary's PAW files with an added f projector. That projector was set by agreement with VASP, so a repeat in VASP isn't wholly independent. "}, "run_times": ["melt and quench of 2 cells with the learned potential PET-MAD, 64 runs (170 atoms): 2,180 to 5,684 s each on 4 vCPUs (AMD EPYC, Intel Xeon).", "r²SCAN relaxation in our DFT code, 128 runs (170 atoms): 143 to 1,262 s each on 16 vCPUs (AMD EPYC, Intel Xeon).", "HSE06 single point in our DFT code, 4 runs (170 atoms): 430 to 771 s each on 16 vCPUs (AMD EPYC, Intel Xeon)."]}